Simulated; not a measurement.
{"formula": "SrPd4As2", "space_group": "Cmmm", "property": "orbital make-up of the electronic states", "method": {"name": "r²SCAN, with Löwdin's projections of the states", "program": "our DFT code", "known_error": "In our tests on 61 crystals, our DFT code and VASP agreed within 0.05 eV on a centre and 1 point on a share nine times in ten, but another choice of orbitals often changes a share by 10 to 60% of itself, and typically moves a centre by 0.1 eV, or by 0.3 for an early metal's d and 0.7 for a metal's p."}, "notes": ["Our DFT code projects the states on free atoms' orbitals, made orthogonal by Löwdin's method, and our own script averages over energy, so counts and shares are approximate.", "A shell's centre is the mean energy of the middle 80% of its filled states, over all its element's atoms, and its marks are the means around their 10% and 90% points. Its count includes its share of the bonds, so a formally empty shell has one too.", "Energies are from the Fermi level, and states are counted down to −12 eV, or −17 for As 4s and As 4p. A shell may have gaps between its marks, so its centre is a mean and needn't be a level. Weight in a distant band can pull a mark far out, and the centre too.", "Densities of states are of both spins, and are converged to about 5%, except beside narrow peaks and in dips. Those at the Fermi level are averaged over about 0.1 eV, so beside a steep edge they take in its tail.", "The rest of the states lies in shells that aren't named, such as most elements' outer s, or in no orbital, as between the atoms. Most metals' empty p shells aren't projected on, so their neighbours' counts and shares take in part of that weight.", "The empty d shell of Sr is projected on for the shares, and not for the counts.", "The d shell of Sr is wide enough to take in part of the neighbours' states, so its weight at the Fermi level can be too high."], "caution": "The crystal's structure or ground state is in some doubt; see the notes after the results.", "structure": {"cell": {"a": 4.409, "b": 13.342, "c": 4.432}, "sites": [["Sr", "2a", 0, 0, 0], ["Pd", "4i", 0, 0.3177, 0], ["Pd", "4j", 0, 0.1839, 0.5], ["As", "4j", 0, 0.3977, 0.5]], "relaxed_in": "r²SCAN", "starting_structure": "a calculated one from the Alexandria database"}, "values": {"filled_shells": {"Pd 4d": {"electrons_per_atom": 9.3, "centre_eV": -2.9, "lower_mark_eV": -4.9, "upper_mark_eV": -1.2}, "As 4s": {"electrons_per_atom": 1.6, "centre_eV": -11.76, "lower_mark_eV": -12.9, "upper_mark_eV": -5.7}, "As 4p": {"electrons_per_atom": 3.7, "centre_eV": -4.06, "lower_mark_eV": -6.1, "upper_mark_eV": -0.7}}, "states_at_the_fermi_level_per_eV_per_atom": 0.4, "mean_states_per_eV_per_atom_in_ranges_from_the_fermi_level": {"−1.5 to 0 eV": 0.67, "−0.3 to 0 eV": 0.42, "0 to 0.3 eV": 0.44, "0 to 1.5 eV": 0.35}, "shares_at_the_fermi_level_percent": {"Pd 4d": 46, "As 4p": 31, "Sr 4d": 10, "As 4s": 2, "the rest": 11}, "states_at_the_fermi_level_per_eV_per_atom_of_its_element": {"Sr 4d": 0.27, "Pd 4d": 0.32, "As 4s": 0.033, "As 4p": 0.43}}, "ground_state": {"method": "r²SCAN", "program": "our DFT code", "energy_above_hull_meV_per_atom": 32, "magnetic_order": "none"}, "notes_on_the_results": {"notes": ["Within 1.5 eV of the Fermi level the density of states, per eV and atom and averaged over about 0.1 eV, is highest (1.48) at the lower end of that range. Within 1.5 eV of the Fermi level it is lowest (0.29) at the upper end of that range.", "The remaining notes are on the crystal's structure and ground state.", "The crystal lies 32 meV per atom above another structure of this formula, one from Alexandria in space group P4_2/mnm."]}, "run_times": {"this_property": ["Our DFT code, r²SCAN single point with density of states, 2 runs (7 atoms, 648 k-points, 3,840-point k-mesh for the density of states): 37 to 62 s each on 16 vCPUs (Intel Xeon).", "Of these, the runs added for the analysis of the shells (methods run: r²SCAN) used 9.9 vCPU-minutes.", "Of these, the runs added for the analysis of the Fermi level (methods run: r²SCAN) used 17 vCPU-minutes.", "A calculation may also rest on runs that weren't added for it."]}}